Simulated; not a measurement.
{"property": "binding of a point defect to a dislocation", "host": "GaSb", "host_structure": "zinc-blende", "dislocation": "90° Shockley partial", "burgers_vector": "1/6⟨112⟩, 2.50 Å long", "line": "⟨110⟩", "glide_plane": "{111}", "core": "Ga core", "form": "glide set, with the double-period reconstruction", "defect": "Cd in place of Ga", "series": ["Substitutes for Ga, and its vacancy, at the 90° Shockley partial (Ga core; double period) in GaSb, by defect", "Cd in place of Ga at the dislocations of GaSb, by dislocation"], "definition": "The defect's energy in the perfect crystal less that at its best place found at the core, each over the same cell without it, so that a positive value means attraction. The defect is defined by the atoms added and removed, and may take any shape. The main value has the Fermi level at the middle of each method's own gap, and on each side the charge that HSE06 makes stable there, among those found. The cores' own bands keep their filling.", "cell": "A periodic cell of 576 atoms, 17.3 Å long along the line, has two straight dislocations of opposite sign, joined by a ribbon of intrinsic stacking fault. Each lies 21 Å from the nearest other, and the cell was strained to cancel its mean stress, except along the line. The two cores are chemically unlike, and can carry opposite charges, which shifts each one's electrostatic potential. One dislocation takes the defect.", "method": "Plane-wave PAW DFT in our DFT code, at 0 K, with no vibrations or spin–orbit coupling. Every run has a cutoff of 330 eV (the middle of its fade, and below the program's default for many elements), with our DFT code's larger frozen core for Sb, and Gaussian smearing of 0.01 eV. r²SCAN relaxed the structures, at its own lattice. The values in HSE06 and a dielectric-dependent r²SCAN hybrid (6.4% exact exchange, which is 1/ε∞ in r²SCAN) are single points on those. Each supercell's energy follows our DFT code's search for lower electronic states, magnetic ones included. The reference is a perfect supercell of 576 atoms with the same length along the line. Forces are under 0.02 eV/Å, at the k-point (¼, ¼, ¼). Charged cells have Kumagai and Oba's correction, with r²SCAN's static permittivity (a mean of 16.8), and the two cells are aligned by the potential at the atoms farthest from the cores. A charge counts only where our own test finds its carriers bound to the defect, and not spread through the cell or along a core. A carrier that only a hybrid's own relaxation would trap is missed.", "search": "At the core the learned potential PET-MAD made 64 relaxations, from unlike sites and from random leaps. At each charge of the main search another learned potential relaxed 44 starts. DFT relaxed 26 structures: the lowest of those and some sites picked for their strain or bonding, and at other charges its own lowest and some with a bond opened. The perfect crystal was searched likewise, with 3 in DFT.", "known_errors": "This kind of calculation missed its small check against measurements. In Si, r²SCAN binds neutral O 44% and neutral B 90% more strongly than measured, and neutral Au 53% more weakly, though measurements average over sites. A weaker check of sites, mostly against images of nitride alloys, passed with 9 of 10: in eight cases in GaN, AlN and diamond (four from one experiment) r²SCAN puts the solute on the observed side of the core, as its size alone would, and in GaN it picks the dislocation that gathers more Al, but not the one that gathers more Mg. Binding energies in other hosts, and the charge levels, are unchecked. In 15 repeats, a cell with 1.8 times the atoms changed r²SCAN's binding by 0.025 eV (3%) on average, and by up to 0.08 eV (20%) for a charged dopant in GaAs. In 5, a longer line changed it by 0.016 eV (1%) on average. In 29 random cases, two searches from different seeds, one twice as wide and neither with exchanges of atoms, gave main values within 0.05 eV in 25. For a vacancy and an interstitial in SiC they differed by 0.6 and 0.7 eV (19 and 66%). In 6 cases the energy at some charge differed by over 0.1 eV, so the other charges and the levels are less sure. On 67 bindings in 14 semiconductors, r²SCAN in VASP differed by 0.024 eV (2%) on average, and at most by 0.18 eV (43%), for Cu in InP. That leaves out five in which VASP ended in another spin state, and those in which it gave no value. In 58 tests of r²SCAN, PBEsol and RPBE on small cells, these settings gave forces within 0.5% of those at 600 eV with the default cores.", "doubts": ["A charged defect's binding here includes the electrostatic potential of a charged line, which depends on the distance to the other core, and in a real crystal on its screening.", "Some of these results are doubtful; see the notes after them."], "charge": {"at_the_core": -1, "in_the_perfect_crystal": -1}, "binding_energy_eV": {"r²SCAN": 0.17, "HSE06": 0.16, "dielectric-dependent r²SCAN hybrid": 0.17}, "agreement": "All find attraction. They span 0.01 eV, or 6% of their mean size.", "by_charge": {"+3": {"r²SCAN at the core": "3 Sb + 1 Ga at 2.77–3.29 Å, 0.0 μB, but not stable while the clean core is neutral, so the core itself may hold these carriers", "r²SCAN in the perfect crystal": "not calculated"}, "+2": {"r²SCAN at the core": "1 Ga + 3 Sb at 2.73–2.80 Å, 1.0 μB, but not stable while the clean core is neutral, so the core itself may hold these carriers", "r²SCAN in the perfect crystal": "not calculated"}, "+1": {"r²SCAN at the core": "4 Sb + 1 Ga at 2.80–3.22 Å, 0.0 μB", "r²SCAN in the perfect crystal": "leaves holes in a band"}, "0": {"r²SCAN at the core": "4 Sb at 2.79–2.83 Å, 1.0 μB", "r²SCAN in the perfect crystal": "leaves holes in a band"}, "−1": {"r²SCAN at the core": "4 Sb at 2.79–2.82 Å, 0.0 μB", "r²SCAN in the perfect crystal": "4 Sb at 2.75 Å, 0.0 μB", "binding_eV": {"r²SCAN": 0.17, "HSE06": 0.16}}}, "charge_levels": {"about": "Transitions between the charges that count, in eV above the perfect crystal's valence edge, so with no shallow, hydrogen-like ones. HSE06 has only the charges that r²SCAN makes stable in or near its gap, at the core or in the crystal. The core's are given only within the window in which the clean core stays neutral, as judged by the clean array's bands and by opening a bond to trap two carriers.", "r²SCAN": {"crystal's_gap": 0.42, "in_the_perfect_crystal": "none found", "window": [0.07, 0.37], "at_the_core": {"0/−1": 0.13}, "binding_eV_with_the_Fermi_level_at_the_window's_ends": [0.23, 0.17]}, "HSE06": {"crystal's_gap": 0.78, "in_the_perfect_crystal": "none found", "window": [0.1, 0.68], "at_the_core": {"+1/−1": 0.3}, "binding_eV_with_the_Fermi_level_at_the_window's_ends": [0.57, 0.16]}}, "by_place": {"about": "r²SCAN's binding at each unlike place that it relaxed, with the charge −1 there and in the perfect crystal. It leaves out 1 where the defect didn't hold that charge or the other dislocation changed, which may be lower.", "columns": ["x from the core's middle (Å)", "y", "the clean site's volume (% over the crystal's)", "nearest atoms", "binding (eV)"], "rows": [[-0.1, -3.3, 6.4, "4 Sb at 2.79–2.82 Å", 0.17], [0.1, -3.3, 5.2, "4 Sb at 2.78–2.83 Å", 0.1], [3.8, -3.4, 2.7, "4 Sb at 2.77–2.81 Å", 0.1], [-3.9, -3.4, 3.0, "4 Sb at 2.79–2.80 Å", 0.09], [10.0, -10.5, 0.1, "4 Sb at 2.75–2.76 Å", 0.01, "between the dislocations"], [-0.7, 0.2, -4.4, "1 Ga + 3 Sb at 2.63–2.80 Å", -0.35], [2.3, 3.8, -5.5, "4 Sb at 2.71–2.75 Å", -0.54]]}, "structures_in_r²SCAN": {"about": "Of the main states. Atoms are given in Å from the guest, with z along the line, and at the core y normal to {111}. The crystal's nearest neighbours are 2.66 Å apart. A Löwdin charge depends on its basis, and suits only a comparison of the two places.", "clean_core": {"period_ang": 8.67, "in_8.67_ang_of_line": {"rings_of_3_4_5_or_7_atoms": {"5": 4, "7": 8}, "atoms_without_their_four_usual_neighbours": {"Ga bonded to 1 Ga and 3 Sb": 4}}, "shortest_and_longest_bonds_ang": {"Ga–Sb": [2.61, 2.79], "Ga–Ga": [2.49, 2.5]}, "least_and_greatest_bond_angle_deg": [91, 135]}, "at_the_core": {"ang_from_the_core's_middle": 3.3, "side": "away from the extra half-plane (stretched)", "clean_site's_Voronoi_volume_percent_over_the_crystal's": 6.4, "clean_site's_neighbours": {"Sb": 4}, "electron's_potential_energy_at_the_clean_site_over_the_far_atoms'_eV": 0.1, "nearest_atoms": "4 Sb at 2.79–2.82 Å", "ang_off_its_site": 0.07, "host_atoms_that_moved_over_0.3_bonds": 0, "Lowdin_charge_e": 1.18, "moment_added_to_the_cell_muB": 0.0, "charge_correction_eV": 0.04, "atoms": ["Cd 0.00 0.00 0.00", "Sb -2.63 -0.94 0.12", "Sb 1.54 -0.87 -2.17", "Sb -0.78 2.67 -0.41", "Sb 1.56 -0.90 2.17", "Ga 0.84 3.68 1.37", "Ga 0.35 0.02 4.32", "Ga 1.44 -3.53 -2.13", "Ga -2.49 -3.58 0.10", "Ga 0.36 0.02 -4.37", "Ga -3.87 -0.04 -2.06", "Ga 1.45 -3.55 2.21", "Ga -3.84 -0.02 2.30", "Ga 4.08 -0.02 -2.08", "Ga 4.13 -0.06 2.26", "Ga -3.20 3.50 0.14", "Ga -0.70 3.70 -2.88"]}, "in_the_perfect_crystal": {"nearest_atoms": "4 Sb at 2.75 Å", "ang_off_its_site": 0.0, "host_atoms_that_moved_over_0.3_bonds": 0, "Lowdin_charge_e": 1.2, "moment_added_to_the_cell_muB": 0.0, "charge_correction_eV": 0.04, "atoms": ["Cd 0.00 0.00 0.00", "Sb 1.30 -0.92 2.24", "Sb 1.30 -0.92 -2.24", "Sb 0.00 2.75 0.00", "Sb -2.60 -0.92 0.00", "Ga 0.03 -0.02 4.35", "Ga 0.03 -0.02 -4.35", "Ga -3.79 -0.02 -2.16", "Ga -3.79 -0.02 2.16", "Ga -2.54 -3.54 0.00", "Ga -1.24 3.58 -2.16", "Ga -1.24 3.58 2.16", "Ga 2.50 3.58 0.00", "Ga 1.28 -3.54 -2.20", "Ga 1.28 -3.54 2.20", "Ga 3.77 -0.02 2.20", "Ga 3.77 -0.02 -2.20"]}}, "notes_on_the_results": {"doubts": ["Our DFT code warned of gap_may_close in HSE06 and the dielectric-dependent r²SCAN hybrid."]}, "run_times": ["r²SCAN relaxation of the host alone in the dipole's cell, with a search for lower electronic states, in our DFT code (576 atoms): 64 s on one H100.", "a search of a defect's sites and shapes, with the learned potential PET-MAD, 2 runs (576 atoms): 130 to 230 s each on 16 vCPUs (AMD EPYC, Intel Xeon).", "r²SCAN relaxation of the defect in the dipole's cell, with a search for lower electronic states, in our DFT code, 26 runs (576 atoms): 61 to 193 s each on one H100.", "relaxations with a learned potential, and not DFT, 8 runs (576 atoms): 2 to 7 s each on one shared H100.", "r²SCAN relaxation of the host after the guest has left, in the dipole's cell, with a search for lower electronic states, in our DFT code, 3 runs (576 atoms): 73 to 99 s each on one H100.", "HSE06 single point of the defect in the dipole's cell, with a search for lower electronic states, in our DFT code, 3 runs (576 atoms): 133 to 153 s each on one H100.", "HSE06 single point of the host alone in the dipole's cell, with a search for lower electronic states, in our DFT code (576 atoms): 132 s on one H100.", "r²SCAN relaxation of carriers that the clean core traps, in the dipole's cell, with a search for lower electronic states, in our DFT code, 2 runs (576 atoms): 65 to 146 s each on one H100.", "HSE06 single point of carriers that the clean core traps, in the dipole's cell, with a search for lower electronic states, in our DFT code (576 atoms): 147 s on one H100.", "dielectric-dependent r²SCAN hybrid single point of the defect in the dipole's cell, with a search for lower electronic states, in our DFT code (576 atoms): 166 s on one H100.", "dielectric-dependent r²SCAN hybrid single point of the host alone in the dipole's cell, with a search for lower electronic states, in our DFT code (576 atoms): 180 s on one H100.", "r²SCAN relaxation of the host alone in the perfect supercell, with a search for lower electronic states, in our DFT code (576 atoms): 57 s on one H100.", "r²SCAN relaxation of the defect in the perfect supercell, with a search for lower electronic states, in our DFT code, 3 runs (576 atoms): 59 to 128 s each on one H100.", "HSE06 single point of the defect in the perfect supercell, with a search for lower electronic states, in our DFT code (576 atoms): 134 s on one H100.", "HSE06 single point of the host alone in the perfect supercell, with a search for lower electronic states, in our DFT code (576 atoms): 136 s on one H100.", "dielectric-dependent r²SCAN hybrid single point of the defect in the perfect supercell, with a search for lower electronic states, in our DFT code (576 atoms): 165 s on one H100.", "dielectric-dependent r²SCAN hybrid single point of the host alone in the perfect supercell, with a search for lower electronic states, in our DFT code (576 atoms): 161 s on one H100."]}